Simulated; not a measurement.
{"step": "RuO4* → RuO3* + O*", "covered_by": "N(CH3)2*, 4 in the cell, or 4.1 a nm²", "face": "CsCl-type RuSi(110)", "about": "Part of a network of reactions for the thermal atomic layer deposition of RuSi on itself. The slab was cut from the crystal at rev-vdW-DF2's lattice (a = 2.931 Å), and is 6.3 Å thick, with its lowest 50% of atoms held and Ru and Si outermost. In rev-vdW-DF2 it had the lowest surface energy of 8 endings of 5 low-index faces that aren't polar, each in its smallest cell, at chemical potentials midway between those of the film's equilibria with its two neighbouring solids. In rev-vdW-DF2's tests of this slab with Cl, CO and an adatom, a finer k-mesh than the energies' moved an energy of adsorption by up to 0.03 eV (1.5%), a wider cell (where the site was the same) by 0.02 eV (1.1%), and more held layers by 0.04 eV (2.2%), where the percentages are of those energies' mean size. The film is taken to be this form of the crystal, though it may grow in another, or be amorphous.", "method": "Plane-wave PAW DFT in our DFT code. rev-vdW-DF2 made the structures and vibrations, from starts that learned potentials proposed, and r²SCAN+rVV10, optB88-vdW and RPBE are single points on those structures. optB88-vdW is close kin to rev-vdW-DF2, so their agreement shows little. RPBE has no dispersion, so it binds large fragments too weakly, to the slab and to each other. A star marks what is adsorbed. Energies are electronic, with no zero-point energy unless they say so. PET-MAD ran with D3 dispersion. The slab is Ru32Si32, with its lowest 32 atoms held, in a cell of 0.97 nm² by 25 Å, with a dipole correction. Its k-mesh is 2×2 shifted for structures and 3×3 for energies, which are extrapolated from a Gaussian smearing of 0.2 eV. Each energy had a search for lower electronic states. rev-vdW-DF2's also tested for a magnet, and the other methods have spin only where it found one. In a bond or a structure the slab's atoms are marked (s) and the layer's (l), and z is from the slab's highest atom under the layer alone. Atoms count as bonded within 1.22 times the sum of their covalent radii plus 0.1 Å, and hollows of different stacking aren't told apart. Wavenumbers are with the slab held still, so by the reduced mass the stretch of a bond to one of its atoms is too low, by up to about half where that atom is much the lighter. The layer is held still too, so the stretch of a heavy atom's bond to one of its light atoms can be several times too low. The layer's copies are spectators, and whatever the equation names is added to them. Every structure has that same count, which stay whole on the slab but are arranged anew, and its energy is taken against the layer alone, as its own search arranged it, which needn't be the lowest way. What is added can squeeze the spectators into the rest of a small cell, which can cost more than on a wide face at this coverage. Only a metal atom that is added, bare or in a complex, may bond to spectators, and not if one of its ligands is their like. Any other bond to one counts as another species, and so as another step. Whether such a layer would form, or last at a process's temperature, isn't tested here. Each reactant and product is at its lowest found, in a cell of its own with the whole layer. But RuO4* was sought by landing the free molecule, so a lower form may lie behind a barrier. A path may pass through such a form, and the values still count from the given one.", "the_layer_alone_in_rev-vdW-DF2": {"copies_by_their_bonds": {"N to 1 Ru and 1 Si": 4}}, "search": "The learned potential PET-MAD began 18 scans and 40 guesses with the bonds half made, tried tops in 64 further arrangements of the spectators, and refined the lowest. DFT tried 2 of its lowest paths, and a lower one may exist. Moves between sites, of the spectators too, are taken to be faster than the step.", "known_errors": ["Against 15 barriers of small molecules on Ru, Rh, Ir and NiAl, derived from measurements (three are those of functionals that match molecular beams, one of them RPBE), the mean absolute error was 0.41 eV (46% of the mean size) in rev-vdW-DF2, 0.50 (55%) in r²SCAN+rVV10, 0.35 (39%) in optB88-vdW and 0.16 (18%) in RPBE. On average rev-vdW-DF2 put the 7 from the gas 0.56 eV (77%) too low, the 5 splittings on the surface 0.29 eV (31%) too low and the 3 recombinations 0.28 eV (22%) too high. In rev-vdW-DF2, 29 differences between them of over 0.2 eV (0.87 on average) were 58% off, and 86% had the right sign. So rev-vdW-DF2 missed our pass mark (0.2 eV and 25%, with differences under 50% off and 85% right in sign). RPBE met it. Trends between faces are barely tested. No measured case had a halogen, a precursor or a large ligand, or was on Mo or a silicide.", "In all 26 whole reactions that were checked against tabulated enthalpies (of metal halides, carbonyls and RuO₄), all four methods put the way from the gaseous precursor to the film too far uphill, by a mean 1.6 to 1.9 eV a molecule (47% to 57% of the mean size). Their spread doesn't show this error, and how it's shared among the steps is unknown.", "That check is of clean faces. Among spectators only two values were checked, water's binding among O on Ru and CO's barrier to burning among O on Rh (with 0.44 of a layer, against the measured 0.5), and the mean absolute error was 0.18 eV (20% of the mean size) in rev-vdW-DF2, 0.33 (37%) in r²SCAN+rVV10, 0.18 (21%) in optB88-vdW and 0.27 (30%) in RPBE. These are too few for a pass.", "A lower arrangement may exist. A fragment that is no step's reactant has seldom had such a start.", "Of 161 random states and tops on covered faces, a search twice as long from another seed found one lower by over 0.1 eV for 29 (18%), by 1.12 eV at most, and only a higher one for 25. It found one for 1 of the 2 that had none.", "In 14 random cases with no spin in the narrower cells, VASP's r²SCAN+rVV10 gave the saddles' heights over their two ends within 0.008 eV of this program's on average (1.0% of their mean size), and 0.04 eV at worst."], "outcome": "On the lowest proposed path DFT couldn't converge this step's saddle, so the barrier is only an estimate, which may be too high or too low. The top is no stationary point: DFT relaxed it with its reacting coordinates held where PET-MAD's path was highest, and with springs on any other bond within the adsorbate that was about to part. ", "top_above_the_reactants_eV": {"clean": {"rev-vdW-DF2": 0.89, "r²SCAN+rVV10": 0.9, "optB88-vdW": 1.06, "RPBE": 0.84}}, "top_above_the_free_molecule_eV": {"clean": {"rev-vdW-DF2": -3.86, "r²SCAN+rVV10": -4.54, "optB88-vdW": -4.19, "RPBE": -2.31}}, "entrance": "PET-MAD pressed the molecule through the layer onto the slab and lifted it off in several ways, and DFT relaxed only the highest point of the lowest one or two, with the height of its centre held and springs that keep its bonds from stretching far, which can raise it. A point whose layer then moved by over 0.8 Å is passed over, so the easiest way in may be lower. It lay 5.9 Å from the slab, and at -0.82 eV against the free molecule in rev-vdW-DF2. So no clear barrier over the gas was seen, but the potential may hide one further in. The layer moved by up to 0.3 Å in that relaxation, so a point further in may lie higher.", "in_rev-vdW-DF2": {"apart": {"RuO4*": "Ru to 1 Ru and 3 Si; O to 2 Ru and 1 Si; O to 1 Si (×2); O to 1 Ru and 1 Si; Ru to a spectator's N"}, "at_the_top": {"bonds_to_the_slab_Å": {"Ru1–Ru(s)": [2.32, 3.09], "Ru1–Si(s)": [2.85], "O2–Si(s)": [1.7], "O2–Ru(s)": [2.29], "O3–Si(s)": [1.65], "O4–Si(s)": [1.69], "O4–Ru(s)": [2.26], "O5–Si(s)": [1.69]}, "own_bonds_Å": {"Ru1–O2": 1.96, "Ru1–O4": 2.06, "Ru1–O5": 2.0}, "bader_charge_e": -4.28, "bader_charges_e": {"Ru1": 0.95, "O2": -1.26, "O3": -1.35, "O4": -1.31, "O5": -1.31}, "work_function_eV": {"the_layer_alone": 2.95, "with_it": 3.78}, "moment_of_the_cell_μB": 1.1, "wavenumbers_cm-1": "145i 113 149 184 201 219 261 293 413 456 463 573 583 666 671", "to_the_nearest_spectators_Å": ["O4–H(l) 2.27", "O3–H(l) 2.48", "O4–C(l) 2.77"]}}, "doubts": ["Some of these results are doubtful; see the notes after them."], "notes_on_the_results": {"doubts": ["RuO4*, with the layer, moves an atom of the slab by about 1.3 Å, so it doesn't simply lie on the face as that was cut.", "In rev-vdW-DF2 4 of 5 starts of RuO4* didn't stay as they were. The lowest of those moved an atom of the surface by 1.9 Å, 0.56 eV below the given state, which may be short-lived.", "The top, with the layer, moves an atom of the slab by about 1.77 Å, so it doesn't simply lie on the face as that was cut."]}, "run_times": ["a search for a fragment's layers with the learned potential PET-MAD (136 atoms): 4,438 s on 16 vCPUs (AMD EPYC).", "anneals by molecular dynamics, and relaxations with a learned potential, and not DFT (100 atoms): 91 s on one shared H100.", "relaxations with a learned potential, and not DFT (100 atoms): 1 s on one shared H100.", "rev-vdW-DF2 relaxation of a slab in our DFT code, 5 runs (100 atoms): 89 to 287 s each on 16 vCPUs (AMD EPYC, Intel Xeon).", "rev-vdW-DF2 single point on a slab in our DFT code, with a search for lower electronic states, 2 runs (100 atoms): 22 to 247 s each on 16 vCPUs (AMD EPYC, Intel Xeon).", "a search for a fragment's poses with the learned potential PET-MAD (69 atoms): 802 s on 16 vCPUs (AMD EPYC).", "a search for a step's saddles with the learned potential PET-MAD, 2 runs (69 to 105 atoms): 1,133 to 1,780 s each on 16 vCPUs (AMD EPYC).", "a search for a fragment's poses among spectators with the learned potential PET-MAD (105 atoms): 1,735 s on 16 vCPUs (Intel Xeon).", "rev-vdW-DF2 search for a saddle and its ends in our DFT code, with the learned potential PET-MAD choosing the steps (105 atoms): 1,948 s on 16 vCPUs (AMD EPYC).", "r²SCAN+rVV10 single point on a slab in our DFT code, with a search for lower electronic states (100 atoms): 153 s on 16 vCPUs (AMD EPYC).", "optB88-vdW single point on a slab in our DFT code, with a search for lower electronic states (100 atoms): 31 s on 16 vCPUs (AMD EPYC).", "RPBE single point on a slab in our DFT code, with a search for lower electronic states (100 atoms): 46 s on 16 vCPUs (AMD EPYC).", "rev-vdW-DF2 single point on a slab in our DFT code, with a search for lower electronic states (105 atoms): 210 s on 32 vCPUs (AMD EPYC).", "r²SCAN+rVV10 single point on a slab in our DFT code, with a search for lower electronic states (105 atoms): 264 s on 32 vCPUs (AMD EPYC).", "optB88-vdW single point on a slab in our DFT code, with a search for lower electronic states (105 atoms): 152 s on 32 vCPUs (AMD EPYC).", "RPBE single point on a slab in our DFT code, with a search for lower electronic states (105 atoms): 130 s on 32 vCPUs (AMD EPYC).", "rev-vdW-DF2 force constants of an adsorbate by finite differences in our DFT code (105 atoms): 841 s on 16 vCPUs (Intel Xeon)."]}